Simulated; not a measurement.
{"formula": "TaVO4", "space_group": "I4_1md", "property": "surface energy and band edges", "of": {"face": "(1 1 0)", "termination": "2 O, with TaV at 0.93 Å beneath it as cut"}, "method": {"name": "r²SCAN+U (U = 1 eV on V) on a slab, with HSE06 for the band edges that are marked so", "program": "dft", "known_error": "Magnets with a gap are untested, and on ten faces of other crystals ionisation energies were on average 0.8 eV too low in r²SCAN and 0.4 eV off in HSE06, and up to 1.7 and 1.1 too low. No slab in those tests had a U."}, "notes": ["The slab was started in the crystal's magnetic order, and no other was tried at the face.", "The band edges are the crystal's own, and leave out the face's states in the gap.", "The moments are sizes, for each element's outermost atoms, however deep those lie. Each is within a sphere whose radius is about 0.4 of its atom's shortest bond, so a change in that bond at the face changes the value by that alone.", "The cut breaks 7.0 Ta–O (2.00 Å) and 7.0 V–O (1.98 Å) bonds per nm², for the two new faces together.", "The slab is bare and stoichiometric. A learned potential (PET-OMat) chose its cut and starting positions, from which r²SCAN+U relaxed it, with its middle held. A reconstruction may have been missed.", "The values leave out spin–orbit coupling.", "The remaining notes are on the crystal's structure and ground state.", "In our tests on oxides, the gap in r²SCAN with a U missed measured ones by 0.5 eV on average, and was about as often too wide as too narrow.", "r²SCAN+U can choose the wrong magnetic order, or give one to a crystal that really has none."], "caution": "Some of these results are doubtful; see the notes after them.", "values": {"surface_energy_J_per_m2": 1.34, "ionisation_energy_eV": 6.38, "electron_affinity_eV": 5.12, "ionisation_energy_hse06_eV": 7.36, "electron_affinity_hse06_eV": 4.54, "gap_at_face_eV": 1.02, "filled_surface_states_above_valence_top_eV": 0.24, "tensile_surface_stress_averaged_over_directions_N_per_m": 0.7, "outer_atoms_move_out_from_slab_middle_A": {"O": 0.06}, "moment_within_spheres_of_topmost_atoms_μB": {"V": 1.5}, "their_moment_within_spheres_in_the_crystal_μB": {"V": 1.54}}, "structure": {"cell": {"a": 6.614, "c": 6.091}, "sites": [["Ta", "4a", 0, 0, 0], ["V", "4a", 0, 0, 0.4883], ["O", "8b", 0, 0.2991, 0.4809], ["O", "8b", 0, 0.3022, 0.9947]], "relaxed_in": "r²SCAN+U (U = 1 eV on V)", "starting_structure": "a calculated one from the Materials Project", "slab": {"atoms": 60, "thickness_A": 23.4, "surface_cell": {"a": 5.58, "b": 5.58, "gamma": 113.9}}}, "ground_state": {"method": "r²SCAN+U", "program": "dft", "energy_above_hull_meV_per_atom": 0, "magnetic_order": "ferromagnetic"}, "notes_on_the_results": {"notes": ["In HSE06 the crystal and the slab may have their open shells in different states, so its band edges are less sure.", "In the slab's middle, the orbitals that have a U started from the crystal's own filling. Near its faces they went on from a thinner slab's, which had started from that too. The free atoms were slightly shaken. Some or all of the outer V ions ended in another filling than the crystal's. The outer ions' other fillings weren't searched, and one may lie lower."]}, "run_times": {"this_property": ["The learned potential PET-OMat, first guess at the structure, which DFT may not use (12 atoms): 10 s on 4 vCPUs (AMD EPYC).", "The learned potential PET-OMat, screening and relaxations of candidate slabs, 4 runs (at most 96 atoms): from 68 s (1 face) to 4.3 min (13 faces) on 16 vCPUs, summing to 9.2 min.", "r²SCAN+U relaxation in a fixed cell, 7 runs (spin-polarised): from 22 s (12 atoms, 96 k-points, 5 steps) to 3.9 min (72 atoms, 16 k-points, cell with vacuum, 7 steps) on 16 vCPUs (AMD EPYC), summing to 11 min.", "r²SCAN+U single point, 5 runs (12 atoms, spin-polarised): from 14 s (128 k-points) to 47 s (275 k-points) on 4 vCPUs (AMD EPYC), summing to 2.1 min.", "r²SCAN+U single point, 10 runs (spin-polarised): from 20 s (36 atoms, 9 k-points, cell with vacuum) to 10 min (96 atoms, 8 k-points, cell with vacuum) on 16 vCPUs (AMD EPYC), summing to 24 min.", "r²SCAN+U single point, 2 runs (spin-polarised, cell with vacuum): 9.2 min (72 atoms, 70 k-points) and 21 min (96 atoms, 45 k-points) on 32 vCPUs (AMD EPYC).", "r²SCAN+U single point with band energies, 2 runs (spin-polarised, cell with vacuum): 2.9 min (60 atoms, 16 k-points, bands at 38 k-points) and 3.8 min (72 atoms, 25 k-points, bands at 20 k-points) on 16 vCPUs (AMD EPYC).", "r²SCAN+U single point with band energies (12 atoms, 4×4×4 k-mesh, bands at 1 k-point, spin-polarised): 10 s on 4 vCPUs (AMD EPYC).", "HSE06 single point with band energies (12 atoms, 4×4×4 k-mesh, bands at 7 k-points, spin-polarised): 40 s on 16 vCPUs (Intel Xeon).", "HSE06 single point, 2 runs (9 k-points, spin-polarised, cell with vacuum): 16 min (36 atoms) and 37 min (48 atoms) on 16 vCPUs (AMD EPYC).", "Together these used 44 vCPU-hours.", "These runs were for 4 cuts of its faces together."]}}